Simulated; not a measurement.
{"formula": "Ba5Ca", "space_group": "C2/m", "property": "orbital make-up of the electronic states", "method": {"name": "r²SCAN, with Löwdin's projections of the states", "program": "our DFT code", "known_error": "In our tests on 61 crystals, our DFT code and VASP agreed within 0.05 eV on a centre and 1 point on a share nine times in ten, but another choice of orbitals often changes a share by 10 to 60% of itself, and typically moves a centre by 0.1 eV, or by 0.3 for an early metal's d and 0.7 for a metal's p."}, "notes": ["Our DFT code projects the states on free atoms' orbitals, made orthogonal by Löwdin's method, and our own script averages over energy, so counts and shares are approximate.", "A shell's centre is the mean energy of the middle 80% of its filled states, over all its element's atoms, and its marks are the means around their 10% and 90% points. Its count includes its share of the bonds, so a formally empty shell has one too.", "Energies are from the Fermi level, and states are counted down to −17 eV. A shell may have gaps between its marks, so its centre is a mean and needn't be a level. Weight in a distant band can pull a mark far out, and the centre too.", "Densities of states are of both spins, and are converged to about 5%, except beside narrow peaks and in dips. Those at the Fermi level are averaged over about 0.1 eV, so beside a steep edge they take in its tail.", "The rest of the states lies in shells that aren't named, such as most elements' outer s, or in no orbital, as between the atoms. Most metals' empty p shells aren't projected on, so their neighbours' counts and shares take in part of that weight.", "The empty d shells of Ba and Ca are projected on for the shares, and not for the counts.", "The d shells of Ba and Ca are wide enough to take in part of the neighbours' states, so their weight at the Fermi level can be too high.", "These states are calculated without spin–orbit coupling, which would split Ba 5p."], "caution": "The crystal's structure or ground state is in some doubt; see the notes after the results.", "values": {"filled_shells": {"Ba 5p": {"electrons_per_atom": 6.0, "centre_eV": -14.77, "lower_mark_eV": -14.9, "upper_mark_eV": -14.6}}, "states_at_the_fermi_level_per_eV_per_atom": 0.69, "mean_states_per_eV_per_atom_in_ranges_from_the_fermi_level": {"−1.5 to 0 eV": 1.03, "−0.3 to 0 eV": 0.86, "0 to 0.3 eV": 1.07, "0 to 1.5 eV": 2.18}, "shares_at_the_fermi_level_percent": {"Ba 5d": 71, "Ca 3d": 8, "the rest": 21}, "states_at_the_fermi_level_per_eV_per_atom_of_its_element": {"Ba 5d": 0.59, "Ca 3d": 0.35}}, "structure": {"cell": {"a": 15.937, "b": 5.013, "c": 10.084, "beta": 109.38}, "sites": [["Ba", "2a", 0, 0, 0], ["Ba", "4i", 0.3348, 0, 0.1828], ["Ba", "4i", 0.3434, 0, 0.6541], ["Ca", "2c", 0, 0, 0.5]], "relaxed_in": "r²SCAN", "starting_structure": "a calculated one from the Alexandria database"}, "ground_state": {"method": "r²SCAN", "program": "our DFT code", "energy_above_hull_meV_per_atom": 0, "magnetic_order": "ferrimagnetic", "kind_of_order_is_decided_in_this_method": false}, "notes_on_the_results": {"notes": ["Within 1.5 eV of the Fermi level the density of states, per eV and atom and averaged over about 0.1 eV, is highest (2.93) at +1.10 eV. Within 1.5 eV of the Fermi level it is lowest (0.54) at the lower end of that range.", "The remaining notes are on the crystal's structure and ground state.", "The magnetic order is undecided, since a rougher run with opposed spins, which are slight within the atomic spheres, ended near or below parallel spins and wasn't followed up. DFT often gives a metal weak moments that the real one lacks, so this one's may not be real."]}, "run_times": {"this_property": ["Our DFT code, r²SCAN single point with density of states, 2 runs (6 atoms, 256 k-points, 1,372-point k-mesh for the density of states, spin-polarised): 6.2 to 7.5 min each on 16 vCPUs (AMD EPYC).", "Of these, the runs added for the analysis of the shells (methods run: r²SCAN) used 99 vCPU-minutes.", "Of these, the runs added for the analysis of the Fermi level (methods run: r²SCAN) used 2.0 vCPU-hours.", "A calculation may also rest on runs that weren't added for it."]}}